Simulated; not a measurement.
{"formula": "Bi2Te3", "space_group": "R-3m", "property": "a dopant's or impurity's charge states, levels and formation energy", "of": {"defect": "Cl on Te's site", "site": ["Te", "3a", 0, 0, 0]}, "series": ["Guests on Te's site in Bi2Te3 (R-3m)", "Cl on Te's site in different crystals"], "results": {"r²SCAN+rVV10": {"method": {"name": "r²SCAN+rVV10 supercell at one k-point, searched from several starting structures in PBEsol, corrected for its size, and set against HSE06's band edges, with the energies of the states that are stable or nearly so from a larger supercell of 95 atoms at four k-points", "program": "VASP 6.6.1 for the supercells and the alignment of the band edges, and our DFT code for the host's permittivities, gap in HSE06 and competing phases, with our own scripts for the search, the relaxations and the size correction", "known_error": "As it's run here, 16 levels of single donors were 0.12 eV from measured ones on average, or 39% of their mean depth. It gave no value for 4 more, which may be the harder ones. For impurities of all sorts it missed our pass mark in Ge, since it lacked over a fifth of the levels and it often mistook the change from one guest to another: 29 levels were 24% of the gap off on average, and mostly too high. The tests of the method as it's run here weren't blind: the calculation, and our rules for which values count, were refined after results on those cases had been seen, though nothing was fitted to them. With earlier builds and no larger supercell, a blind test missed our pass mark on 20 donors, whose depths were 0.15 eV from measured ones on average (75% of the mean depth). Formation energies were checked only for 8 interstitial 3d metals in Si, and were 0.43 eV (16%) from measured ones on average, and mostly too low.", "formation_energies": "They are VASP's, all lowered by 0.04 eV, which is our DFT code's difference from it on single points at a charge of +1, each with its own elements. That is because VASP's PAW files here are lighter."}, "values": {"host_band_gap_in_HSE06_eV": 0.84, "stable_charges": [1, 0], "transition_levels": [{"charges": "+1/0", "rests_on": "a hydrogen-like model with r²SCAN's band mass", "above_valence_band_eV": 0.84, "below_conduction_band_eV": 0.0, "kind": "shallow donor"}], "formation_energy_with_fermi_level_at_valence_band_top_eV": {"+1": -0.33, "0": 0.51}, "formation_energy_with_fermi_level_in_mid_gap_eV": 0.09, "growth_for_these_energies": {"favours_the_defect": "most", "chemical_potentials_from_elements_at_0_K_eV": {"Cl": -1.7, "Te": -0.45}, "in_equilibrium_with": ["solid Bi₈Te₇ from the Materials Project", "solid BiTeCl from the Materials Project"]}}, "bader_charges": {"method": "Bader's partition of r²SCAN+rVV10's density in our DFT code, on VASP's structures and spins, in units of e. They are usually much smaller than formal charges.", "by_the_cell's_charge": {"+1": {"guest": -0.72, "atom_that_it_replaces": -0.65, "nearest_neighbours": [{"element": "Bi", "count": 6, "mean_charge": 0.8, "in_the_perfect_crystal": 0.74}]}}}, "second_code": {"method": "Our DFT code repeated the stable states in r²SCAN+rVV10 as single points on VASP's structures and spins, with its own PAW files and its own energies of the elements. It then searched each for a lower electronic state, with the spin free and the atoms held. The structures, the band edges, any change in a larger supercell and any hydrogen-like estimate are taken from the first calculation, so those aren't checked.", "formation_energy_from_the_elements_in_mid_gap": {"VASP_eV": -1.12, "dft_eV": -1.16, "difference_as_percent": -3.4}, "search_by_charge": {"+1": "It found no state more than 0.05 eV lower."}}}, "HSE06": {"method": {"name": "HSE06 supercell at one k-point, with the atoms relaxed from where r²SCAN+rVV10 left them after a search in PBEsol, and corrected for its size, with r²SCAN+rVV10's changes of energy in a larger supercell of 95 atoms at four k-points", "program": "Our DFT code, after the semilocal runs in VASP 6.6.1, with our own scripts for the search, the relaxations and the size correction", "known_error": "As it's run here, 19 levels of single donors were 0.10 eV from measured ones on average, or 32% of their mean depth. It gave no value for 1 more, which may be the harder ones. For impurities of all sorts it missed our pass mark in Ge, since it lacked over a fifth of the levels and it often mistook the change from one guest to another: 30 levels were 24% of the gap off on average, and mostly too high. The tests of the method as it's run here weren't blind: the calculation, and our rules for which values count, were refined after results on those cases had been seen, though nothing was fitted to them. With an earlier build of VASP, no larger supercell and the atoms held, a blind test missed our pass mark on 20 donors, whose depths were 0.13 eV from measured ones on average (59% of the mean depth)."}, "values": {"host_band_gap_eV": 0.86, "stable_charges": [1, 0], "transition_levels": [{"charges": "+1/0", "rests_on": "a hydrogen-like model with r²SCAN's band mass", "above_valence_band_eV": 0.86, "below_conduction_band_eV": 0.0, "kind": "shallow donor"}]}}, "DD-RSH-CAM": {"method": {"name": "DD-RSH-CAM supercell at one k-point, with the atoms relaxed from where r²SCAN+rVV10 left them after a search in PBEsol, and corrected for its size, with r²SCAN+rVV10's changes of energy in a larger supercell of 95 atoms at four k-points", "program": "Our DFT code, after the semilocal runs in VASP 6.6.1, with our own scripts for the search, the relaxations and the size correction", "known_error": "As it's run here, 20 levels of single donors were 0.15 eV from measured ones on average, or 50% of their mean depth, and mostly too deep. For impurities of all sorts it missed our pass mark in Ge, since it lacked over a fifth of the levels and it often mistook the change from one guest to another: 30 levels were 23% of the gap off on average, and mostly too high. The tests of the method as it's run here weren't blind: the calculation, and our rules for which values count, were refined after results on those cases had been seen, though nothing was fitted to them. With an earlier build of VASP, no larger supercell and the atoms held, a blind test missed our pass mark on 17 donors, whose depths were 0.19 eV from measured ones on average (79% of the mean depth)."}, "values": {"host_band_gap_eV": 0.7, "stable_charges": [1, 0], "transition_levels": [{"charges": "+1/0", "rests_on": "a hydrogen-like model with r²SCAN's band mass", "above_valence_band_eV": 0.7, "below_conduction_band_eV": 0.0, "kind": "shallow donor"}]}}}, "formation_energy_from_the_elements_in_mid_gap": {"about": "The guest comes from its element at 0 K, and any atom that it replaces returns to its own, so no compound limits their chemical potentials. The Fermi level is in the middle of HSE06's gap, and each method has its own lowest charge there. The elements have r²SCAN's structures and magnetic orders in each method, but for weak moments and moves worth under 0.05 eV, and any change that r²SCAN found in a larger supercell is added in each. Unless it's noted otherwise, the r²SCAN and rev-vdW-DF2 values are VASP's, shifted by our DFT code's difference from it on single points in r²SCAN. The HSE06 value comes from the same code and supercells as its levels, with no dispersion forces. The rev-vdW-DF2 value comes from single points in VASP on r²SCAN's structures and spins, at each charge within 0.5 eV of the lowest in r²SCAN. HSE06's and rev-vdW-DF2's formation energies haven't been checked against measurements.", "r²SCAN+rVV10": {"program": "VASP, shifted towards our DFT code", "charge": 1, "energy_eV": -1.16}, "HSE06": {"program": "our DFT code", "charge": 1, "energy_eV": -0.91, "by_charge_with_fermi_level_at_valence_band_top_eV": {"+1": -1.34}}, "rev-vdW-DF2": {"program": "VASP, shifted towards our DFT code", "charge": 1, "energy_eV": -1.07}, "agreement": {"on_the_sign": "they agree", "spread_eV": 0.25, "spread_as_percent_of_the_mean_size": 24}}, "explaining_quantities": {"about": "These are for the first supercell, and the charges that came out stable, except those whose energy is only an estimate. Each functional relaxes from the last one's structure, and stops once it's predicted to gain under 8 meV more (16 in r²SCAN, after its first step), so distances may be a few hundredths of an Å off its own minimum, or still the last one's. One k-point can split bonds that should be equal, by as much as 6% for a soft centre in a narrow gap, and so a splitting of that size doesn't show a real distortion. A guest's move off its site may be false too. Orbitals are Kohn–Sham ones at the supercell's one k-point, which misses the band edges, and count from that functional's own valence-band top with no correction for the cell's charge, so they aren't transition levels. The nearest atoms needn't all be bonded.", "host_band_edges_on_r²SCAN+rVV10's_structure_with_the_mean_potentials_aligned": {"r²SCAN+rVV10": {"valence_band_top_eV": 0.0, "conduction_band_bottom_eV": 0.66}, "HSE06": {"valence_band_top_eV": -0.18, "conduction_band_bottom_eV": 0.66}}, "host_static_permittivity_in_r²SCAN_principal_values": [23.5, 102.9, 102.9], "r²SCAN+rVV10": {"moments_and_shares": "within VASP's atomic spheres", "nearest_atoms_of_the_replaced_atom_Å": {"Bi": [3.25, 3.25, 3.27, 3.27, 3.28, 3.28]}, "by_charge": {"+1": {"no_atom_moved_in_this_functional": true, "nearest_atoms_Å": {"Bi": [3.28, 3.28, 3.28, 3.29, 3.32, 3.32]}, "guest_off_its_site_Å": 0.02, "largest_move_of_a_host_atom_Å": 0.1, "the_cell's_moment_μB": 0, "highest_filled_orbital": {"eV": -0.32, "percent_on_the_guest": 0}, "lowest_empty_orbital": {"eV": 1.11, "percent_on_the_guest": 1}}}}, "HSE06": {"moments_and_shares": "Hirshfeld's and Voronoi's, in our DFT code", "nearest_atoms_of_the_replaced_atom_Å": {"Bi": [3.25, 3.25, 3.27, 3.27, 3.27, 3.27]}, "by_charge": {"+1": {"no_atom_moved_in_this_functional": true, "nearest_atoms_Å": {"Bi": [3.28, 3.28, 3.28, 3.29, 3.31, 3.31]}, "guest_off_its_site_Å": 0.02, "largest_move_of_a_host_atom_Å": 0.1, "the_cell's_moment_μB": 0, "highest_filled_orbital": {"eV": -0.3, "percent_on_the_guest": 0}, "lowest_empty_orbital": {"eV": 1.41, "percent_on_the_guest": 2}}}}, "DD-RSH-CAM": {"moments_and_shares": "Hirshfeld's and Voronoi's, in our DFT code", "nearest_atoms_of_the_replaced_atom_Å": {"Bi": [3.25, 3.25, 3.27, 3.27, 3.28, 3.28]}, "by_charge": {"+1": {"no_atom_moved_in_this_functional": true, "nearest_atoms_Å": {"Bi": [3.28, 3.28, 3.28, 3.29, 3.32, 3.32]}, "guest_off_its_site_Å": 0.02, "largest_move_of_a_host_atom_Å": 0.1, "the_cell's_moment_μB": 0, "highest_filled_orbital": {"eV": -0.34, "percent_on_the_guest": 0}, "lowest_empty_orbital": {"eV": 1.22, "percent_on_the_guest": 3}}}}}, "structure": {"host": {"relaxed_in": "r²SCAN+rVV10", "relaxed_by": "our DFT code", "cell": {"a": 4.395, "c": 31.38}, "sites": [["Bi", "6c", 0, 0, 0.3984], ["Te", "3a", 0, 0, 0], ["Te", "6c", 0, 0, 0.2137]], "starting_structure": "a measured one from the Crystallography Open Database"}, "defect_in_r²SCAN+rVV10": {"supercell_vectors_Å": [[-10.987, 3.806, 0.0], [-2.197, 6.344, -10.46], [-2.197, -8.881, -10.46]], "the_16_nearest_atoms_from_the_guest_by_charge_Å": {"+1": [["Bi", 2.2, 1.28, -2.07], ["Bi", 0.0, 2.53, 2.09], ["Bi", -2.2, 1.26, -2.09], ["Bi", 2.18, -1.3, 2.1], ["Bi", -0.02, -2.58, -2.09], ["Bi", -2.22, -1.32, 2.08], ["Te", -2.19, 3.78, 0.01], ["Te", 4.37, -0.01, 0.01], ["Te", 2.17, 3.79, 0.01], ["Te", -4.39, -0.03, 0.0], ["Te", 2.17, -3.81, 0.0], ["Te", -2.19, -3.83, -0.01], ["Te", 2.22, -1.25, -3.78], ["Te", -2.24, 1.21, 3.78], ["Te", 2.16, 1.21, 3.84], ["Te", -2.18, -1.25, -3.84]]}}}, "notes": {"on all the methods": ["Charges from +1 to −1 were calculated, in a supercell of 50 atoms whose images lie 11.6 Å apart. There, at one mean-value k-point, away from Γ, VASP relaxed 43 defect structures with PBEsol, and then, with r²SCAN+rVV10, the best at each charge that the defect held. A relaxation stops, often at its first step in the second functional, once it is predicted to gain under 4 meV more in the first or 8 meV in the second (16 after its first step), and that gain is counted. One that runs out of steps may have up to 50 meV left. The size correction (after Kumagai and Oba) uses a static permittivity of 23 to 103 by axis. Of the structures in PBEsol, 16 began from random distortions on the reported site, at charges of +1 and −1, and one of these came to no usable end. Where PBEsol left other forms near the best there, the lowest few were relaxed in r²SCAN+rVV10 too. Last, two in PBEsol began from the best structure of a nearby charge. That stage found no clearly lower state that is counted. Each of two sites of Te had its own search through the charges. The numbers here are for the site Te1, on which the defect costs least in r²SCAN+rVV10, to within 0.05 eV, at a charge of +1.", "The levels on the other site are only for information, and are from r²SCAN+rVV10's energies in the first supercell, counted from HSE06's valence-band top. On Te2 it costs 0.18 eV more in mid-gap, and has (+1/0) shallow, under 0.01 eV from the conduction-band bottom by a hydrogen-like model.", "Only the nearest neighbours are listed, so longer bonds may be left out.", "An element's sites are numbered in the order in which the structure lists them.", "Every value leaves out spin–orbit coupling, which in r²SCAN+rVV10 narrows the host's gap by 0.60 eV (88%).", "The host was relaxed with its symmetry kept. On a coarser k-mesh that both codes took, VASP's gap with the supercell's PAW files differs from our DFT code's in HSE06 by −0.060 eV (−7.1%), and in DD-RSH-CAM by −0.023 eV (−3.4%). The conduction-band bottom is set by our DFT code's gap, so depths below it from VASP's cells would change by as much against VASP's own.", "DD-RSH-CAM's share of exact exchange comes from the electronic permittivity in r²SCAN, and wasn't made self-consistent. Fitted to the screening in the random-phase approximation on r²SCAN's bands, its inverse range is 1.16 Å⁻¹.", "Spin–orbit coupling closes the host's gap in r²SCAN, or nearly does, and may invert its bands, so that gap's change may understate how far the edges move.", "The search can still miss a lower structure. In 91 settled defects of a random sample, twelve further random starting structures at each charge that they held lowered the least energy at some Fermi level by over 0.1 eV in 11, in r²SCAN's first supercell. The median of those falls was 0.4 eV (17% of the gap), and the largest 1.9 eV. Counting unstable charges too, 27 of 424 states fell by over 0.1 eV. This record's values include no such further random structures.", "To scale any error here, 0.1 eV is 12% of this crystal's gap in HSE06. The tests and other runs of ours that the methods' notes cite mostly used earlier builds of the programs."], "on r²SCAN+rVV10": ["Aligned by the mean electrostatic potential, HSE06's valence-band top lies 0.18 eV below r²SCAN+rVV10's, and its conduction-band bottom level with r²SCAN+rVV10's, whose gap is 0.66 eV with the supercell's settings. Unless it is said below, a deep level stays put while those edges move, so its depth changes by that edge's shift.", "With r²SCAN+rVV10, VASP also relaxed the states that are stable or nearly so in a larger supercell, of 95 atoms whose images lie 15.2 Å apart, and corrected them likewise. That changed their energies by −0.10 eV at +1. In that cell they and the perfect crystal were last relaxed with four k-points in place of one, which by itself changed their energies by up to 0.09 eV. The results include those changes, while the structures are the first cell's. Any other charge takes the change of the nearest one that was repeated. Counting from the valence-band top, the first cell alone gave (+1/0) shallow, under 0.01 eV from the conduction-band bottom by a hydrogen-like model. A still larger cell might move the formation energy by up to as much again, either way.", "The level (+1/0) is shallow: no deeper state of its electron was found by a search that began in PBEsol, and a hydrogen-like model with a calculated band mass of 0.18 free-electron masses binds it by under 0.01 eV. No negative state was found to be stable in the gap (though the crossing (+1/−1) lies only 0.16 eV inside the conduction band).", "At a charge of +1, it has 6 Bi at 3.28 to 3.32 Å, where Te had 6 Bi at 3.26 Å.", "At a charge of −1 it or the atoms near it can rearrange, but the best such structure that was found misses being stable by 0.32 eV where it comes nearest: it has 5 Bi at 2.92 to 3.48 Å, where Te had 6 Bi at 3.26 Å (of which 1 Bi is now 3.62 Å away), and lies 0.7 Å off the site.", "Cl₂ is taken as no richer than at 1000 K and 1 bar, and all else is at 0 K. With the Fermi level less than 0.33 eV above the valence-band top its energy is below zero, so it would form until it had pushed the Fermi level back.", "The chemical potentials rest on energies at 0 K in r²SCAN+rVV10, by our DFT code, of the elements, the host and any competing phases, each relaxed within its symmetry and searched for lower magnetic states in small cells. Those phases were picked from lists of known and predicted crystals by earlier calculations and learned potentials' estimates, so one may have been missed. Unmeasured cells that seem to be only the host with a little of the guest weren't counted.", "The potentials depend on a compound of which our lists have no measured structure. If it isn't really so stable, the defect would usually cost less."], "on HSE06": ["Our DFT code then relaxed the perfect cell and three of the defect's structures in HSE06, on the same lattice but without dispersion forces. The perfect cell's atoms moved by up to 0.03 Å, which gained 0.03 eV, and the defect's structures were given the same moves beforehand. The valence-band top and the gap of 0.86 eV are HSE06's by our DFT code for the crystal's own cell, whose atoms were relaxed likewise, but on a k-mesh and with its symmetry kept. That widened the gap by 0.02 eV.", "At each structure's end our DFT code searched for a lower electronic state, with the net spin free. The atoms were held in that search, so it can miss a state that is lower only once they have moved. For the states that count it found none more than 0.03 eV lower.", "With r²SCAN+rVV10, VASP also relaxed the states that are stable or nearly so in a larger supercell, of 95 atoms whose images lie 15.2 Å apart, and corrected them likewise. That changed their energies by −0.10 eV at +1. In that cell they and the perfect crystal were last relaxed with four k-points in place of one, which by itself changed their energies by up to 0.09 eV. HSE06 wasn't run in that cell, and its energies at those charges are given the same changes. Any other charge takes the change of the nearest one that was repeated.", "As the Fermi level rises through the gap, the defect's charge goes from +1 to 0. (+1/0) is shallow: no deeper state of its electron was found, and a hydrogen-like model with a calculated band mass of 0.18 free-electron masses binds it by under 0.01 eV. No negative state was found to be stable in the gap (though the crossing (+1/−1) lies only 0.16 eV inside the conduction band).", "Counting from the valence-band top, the study from r²SCAN+rVV10's energies, in HSE06's gap of 0.84 eV on r²SCAN's structure, has (+1/0) shallow, under 0.01 eV from the conduction-band bottom by a hydrogen-like model.", "At a charge of +1, it has 6 Bi at 3.28 to 3.31 Å, where Te had 6 Bi at 3.25 Å.", "At a charge of −1 it can rearrange, but the best such structure that was found misses being stable by 0.32 eV where it comes nearest: it has 5 Bi at 2.92 to 3.49 Å, where Te had 6 Bi at 3.25 Å (of which 1 Bi is now 3.66 Å away), and lies 0.7 Å off the site.", "In HSE06 some of the charge is in a band at a charge of 0, so that state is left out.", "The defect's own relaxation in HSE06 gained 0.00 eV at +1 and 0.02 eV at −1.", "These further numbers aren't settled. A state at a charge of 0 isn't counted, since some of the charge is in a band. If it is counted, then by HSE06's own states, at +1, 0 and −1, (+1/0) lies 0.43 eV inside the conduction band. The energy of so spread an electron depends on the cell. At its one k-point, the perfect crystal's lowest empty level lies 0.58 eV above the conduction-band bottom, and the electron gains up to 0.07 eV by exchange with itself.", "A shallow level's depth isn't the hybrid's own, since the model takes the mass and permittivity that the study in r²SCAN used."], "on DD-RSH-CAM": ["Our DFT code then relaxed the perfect cell and three of the defect's structures in DD-RSH-CAM, on the same lattice but without dispersion forces. The perfect cell's atoms hardly moved. The valence-band top and the gap of 0.70 eV are DD-RSH-CAM's by our DFT code for the crystal's own cell, whose atoms were relaxed likewise, but on a k-mesh and with its symmetry kept. That hardly changed the gap. DD-RSH-CAM's share of exact exchange falls from 100% at short range to 4% at long range, which is the inverse of the crystal's electronic permittivity, and is half way between at 0.4 Å.", "At each structure's end our DFT code searched for a lower electronic state, with the net spin free. The atoms were held in that search, so it can miss a state that is lower only once they have moved. For the states that count it found none more than 0.03 eV lower.", "With r²SCAN+rVV10, VASP also relaxed the states that are stable or nearly so in a larger supercell, of 95 atoms whose images lie 15.2 Å apart, and corrected them likewise. That changed their energies by −0.10 eV at +1. In that cell they and the perfect crystal were last relaxed with four k-points in place of one, which by itself changed their energies by up to 0.09 eV. DD-RSH-CAM wasn't run in that cell, and its energies at those charges are given the same changes. Any other charge takes the change of the nearest one that was repeated.", "As the Fermi level rises through the gap, the defect's charge goes from +1 to 0. (+1/0) is shallow: no deeper state of its electron was found, and a hydrogen-like model with a calculated band mass of 0.18 free-electron masses binds it by under 0.01 eV. No negative state was found to be stable in the gap (though the crossing (+1/−1) lies only 0.17 eV inside the conduction band).", "Counting from the valence-band top, the study from r²SCAN+rVV10's energies, in HSE06's gap of 0.8 eV, has (+1/0) shallow, under 0.01 eV from the conduction-band bottom by a hydrogen-like model.", "At a charge of +1, it has 6 Bi at 3.28 to 3.32 Å, where Te had 6 Bi at 3.26 Å.", "At a charge of −1 it can rearrange, but the best such structure that was found misses being stable by 0.35 eV where it comes nearest: it has 5 Bi at 2.92 to 3.49 Å, where Te had 6 Bi at 3.26 Å (of which 1 Bi is now 3.66 Å away), and lies 0.7 Å off the site.", "In DD-RSH-CAM some of the charge is in a band at a charge of 0, so that state is left out.", "The defect's own relaxation in DD-RSH-CAM gained 0.00 eV at +1 and 0.01 eV at −1.", "These further numbers aren't settled. A state at a charge of 0 isn't counted, since some of the charge is in a band. If it is counted, then by DD-RSH-CAM's own states, at +1, 0 and −1, (+1/0) lies 0.41 eV inside the conduction band. The energy of so spread an electron depends on the cell. At its one k-point, the perfect crystal's lowest empty level lies 0.57 eV above the conduction-band bottom, and the electron gains up to 0.07 eV by exchange with itself.", "A shallow level's depth isn't the hybrid's own, since the model takes the mass and permittivity that the study in r²SCAN used."]}, "run_times": ["HSE06 single point, with a search for lower states, in our DFT code (50 atoms): 509 s on 8 vCPUs (Intel Xeon).", "HSE06 relaxation, with a search for lower states, in our DFT code, 4 runs (50 atoms): 745 to 1,526 s each on 8 vCPUs (Intel Xeon).", "HSE06 band edges of the host in our DFT code (5 atoms): 69 s on 16 vCPUs (Intel Xeon).", "HSE06 relaxation of the host's own cell in our DFT code (5 atoms): 56 s on 8 vCPUs (Intel Xeon).", "HSE06 band edges of the host in our DFT code (5 atoms): 27 s on 8 vCPUs (Intel Xeon).", "DD-RSH-CAM single point, with a search for lower states, in our DFT code (50 atoms): 1,260 s on 8 vCPUs (Intel Xeon).", "DD-RSH-CAM relaxation, with a search for lower states, in our DFT code, 4 runs (50 atoms): 268 to 1,426 s each on 8 vCPUs (AMD EPYC, Intel Xeon).", "DD-RSH-CAM band edges of the host in our DFT code (5 atoms): 81 s on 16 vCPUs (Intel Xeon).", "DD-RSH-CAM relaxation of the host's own cell in our DFT code (5 atoms): 15 s on 8 vCPUs (AMD EPYC).", "HSE06 single point of a reference in our DFT code, 2 runs (2 to 3 atoms): 5 to 32 s each on 8 vCPUs (AMD EPYC).", "r²SCAN+rVV10 single point, with a search for lower states, in our DFT code, 2 runs (50 atoms): 64 to 72 s each on 8 vCPUs (Intel Xeon).", "r²SCAN+rVV10 single point of a reference in our DFT code, 2 runs (2 to 3 atoms): 5 to 9 s each on 8 vCPUs (Intel Xeon)."]}